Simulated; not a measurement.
{"formula": "Sr2CuF6", "space_group": "I4/mmm", "property": "magnetic ground state among collinear orders", "method": {"name": "r²SCAN", "program": "dft", "known_error": "On insulators without a U in our tests, it told rightly whether a magnet has a net moment or is an antiferromagnet in 124 of 135, missed measured ordered moments by 0.4 μB on average, and gave an order to 9 of 22 that really have none. Its competing phases and elements may have used any of our builds. Put on one zero, their energies agreed within 0.13 meV per atom in nine of ten, but about one magnetic run in fifty ended in another state."}, "notes": ["The moments are spins alone, and a site's is that within a sphere whose radius is about 0.4 of its atom's shortest bond.", "A label such as F1 counts that element's sites, in the structure's order."], "caution": "Some of these results are doubtful; see the notes after them.", "values": {"magnetic_order": "antiferromagnetic", "kind_of_order_is_decided_in_this_method": false, "net_moment_μB_per_formula_unit": 0.0, "site_moments_μB": {"Cu": [0.74, -0.74], "F1": [0.04, -0.04, 0.0], "F3": [0.07, -0.07]}, "list_of_orders": [{"order": "parallel spins", "energy_meV_per_magnetic_atom": 0}, {"order": "spins opposed in none of the Cu–Cu pairs at 4.04 Å and all at 7.90 Å", "energy_meV_per_magnetic_atom": 0.0}, {"order": "the ground state's order (spins opposed in half of the Cu–Cu pairs at 4.04 Å and half at 7.90 Å)", "energy_meV_per_magnetic_atom": 4.2}, {"order": "spins opposed in all of the Cu–Cu pairs at 4.04 Å and half at 7.90 Å", "energy_meV_per_magnetic_atom": 9.4}]}, "structure": {"cell": {"a": 4.068, "c": 14.554}, "sites": [["Sr", "4e", 0, 0, 0.3452], ["Cu", "2a", 0, 0, 0], ["F", "4c", 0, 0.5, 0], ["F", "4d", 0, 0.5, 0.25], ["F", "4e", 0, 0, 0.1271]], "relaxed_in": "r²SCAN", "starting_structure": "a calculated one from the Open Quantum Materials Database"}, "ground_state": {"method": "r²SCAN", "program": "dft", "energy_above_hull_meV_per_atom": 79}, "notes_on_the_results": {"notes": ["The lowest orders lie so close that the rougher and the final runs rank them differently, so the kind of order isn't decided.", "By their coarse meshes of k-points, the list's energies can be several meV off.", "Another structure of this formula, a measured one (COD 1534087) in space group Cmce, lies 77 meV per atom below the crystal.", "Spins are opposed in half of the Cu–Cu pairs at 4.07 Å and in all at 5.75 Å. The spins form alternating (101) layers, 3.9 Å apart. The pairs that F bridges at over 140° are Cu–F–Cu at 4.07 Å (180°), half opposed.", "This is the lowest state found from five collinear starts. The list's distances and energies, per Cu, are from rougher runs with fewer k-points, on the structure relaxed from parallel spins. With the two compared states relaxed and with the full k-points, this state lies 1.6 meV per Cu below parallel spins. The list leaves out the state without moments, which lies at +369. In the list, the states at 0 and 0.0 are metals.", "Without a U, the gap in r²SCAN of a compound with moments on an open d shell can be several times too narrow."]}}